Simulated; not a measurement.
{"formula": "Mg2HfZrRh4", "space_group": "P4/mmm", "property": "Bader charges", "method": {"name": "r²SCAN, with Bader's analysis of the density", "program": "our DFT code", "known_error": "In our tests on over 100 crystals, our DFT code's and VASP's mean charges of an element differed by 0.01 e in the median, and by about 0.3 e at most, in perchlorates, where our DFT code's match a calculation with all the electrons."}, "notes": ["A Bader charge is not an oxidation state: in a salt it's usually smaller, and in an alloy it also counts how the atoms share the space.", "Our own script averages the atoms' charges, and gives any maximum of the density on a bond between two like atoms of a non-metal or metalloid to those atoms.", "Electrons between the atoms, as in an electride, count as an atom's unless the density has a maximum there.", "The values leave out spin–orbit coupling."], "structure": {"cell": {"a": 4.485, "c": 6.354}, "sites": [["Mg", "1a", 0, 0, 0], ["Mg", "1d", 0.5, 0.5, 0.5], ["Hf", "1b", 0, 0, 0.5], ["Zr", "1c", 0.5, 0.5, 0], ["Rh", "4i", 0, 0.5, 0.2521]], "relaxed_in": "r²SCAN", "starting_structure": "a calculated one from the Open Quantum Materials Database"}, "values": {"mean_charges_e": {"Mg": 1.58, "Hf": 1.66, "Zr": 1.65, "Rh": -1.62}, "mean_basin_volumes_Å3": {"Mg": 5.2, "Hf": 13.0, "Zr": 12.9, "Rh": 22.9}}, "ground_state": {"method": "r²SCAN", "program": "our DFT code", "energy_above_hull_meV_per_atom": 1, "magnetic_order": "none"}, "run_times": {"this_property": ["Our DFT code, r²SCAN single point with Bader charges (8 atoms, 720 k-points): 22 s on 4 vCPUs (AMD EPYC)."]}}